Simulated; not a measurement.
{"formula": "KAc2AlO5", "space_group": "I4/mcm", "property": "orbital make-up of the electronic states", "method": {"name": "r²SCAN, with Löwdin's projections of the states", "program": "our DFT code", "known_error": "In our tests on 61 crystals, our DFT code and VASP agreed within 0.05 eV on a centre and 1 point on a share nine times in ten, but another choice of orbitals often changes a share by 10 to 60% of itself, and typically moves a centre by 0.1 eV, or by 0.3 for an early metal's d and 0.7 for a metal's p."}, "notes": ["Our DFT code projects the states on free atoms' orbitals, made orthogonal by Löwdin's method, and our own script averages over energy, so counts and shares are approximate.", "A shell's centre is the mean energy of the middle 80% of its filled states, over all its element's atoms, and its marks are the means around their 10% and 90% points. Its count includes its share of the bonds, so a formally empty shell has one too.", "What a shell has below the lowest energy that is counted, as in the 2s bands of N, O and F, is left out, so its count can be short.", "Energies are from the valence-band top, and states are counted down to −12 eV, or −17 for K 3p. A shell may have gaps between its marks, so its centre is a mean and needn't be a level. Weight in a distant band can pull a mark far out, and the centre too.", "The shares of the highest filled and the lowest empty state are means over any states that are degenerate with them. Those within 0.3 eV can differ, since a flatter band nearby can outweigh that state.", "The rest of the states lies in shells that aren't named, such as most elements' outer s, or in no orbital, as between the atoms. At the lowest empty state it is so large that the named shells are a poor description. Most metals' empty p shells aren't projected on, so their neighbours' counts and shares take in part of that weight.", "The d shell of Ac is wide enough to take in part of the neighbours' states, so its weight in the filled states can be too high.", "The f shell of Ac is empty in the free atom, so its count is mixed in from other states, and its weight in the filled states depends much on the projection.", "r²SCAN puts the empty f levels of Ac too low, so their share of the lowest empty states can be too high.", "The values leave out spin–orbit coupling.", "The remaining notes are on the crystal's structure and ground state.", "The gap in r²SCAN is typically 20 to 30% too narrow, by our tests.", "With spin–orbit coupling a gap in r²SCAN is usually too narrow, so it needn't be nearer the real one than the gap without."], "structure": {"cell": {"a": 7.22, "c": 11.052}, "sites": [["K", "4a", 0, 0, 0.25], ["Al", "4b", 0, 0.5, 0.25], ["Ac", "8h", 0.1851, 0.6851, 0], ["O", "4c", 0, 0, 0], ["O", "16l", 0.1293, 0.6293, 0.3567]], "relaxed_in": "r²SCAN", "starting_structure": "a calculated one from the Alexandria database"}, "values": {"filled_shells": {"K 3p": {"electrons_per_atom": 5.9, "centre_eV": -12.11, "lower_mark_eV": -12.3, "upper_mark_eV": -12.0}, "Al 3p": {"electrons_per_atom": 0.7, "centre_eV": -2.87, "lower_mark_eV": -3.4, "upper_mark_eV": -1.9}, "Ac 6d": {"electrons_per_atom": 1.1, "centre_eV": -2.14, "lower_mark_eV": -3.6, "upper_mark_eV": -0.8}, "Ac 5f": {"electrons_per_atom": 0.4, "centre_eV": -1.57, "lower_mark_eV": -3.3, "upper_mark_eV": -0.4}, "O 2p": {"electrons_per_atom": 4.9, "centre_eV": -1.69, "lower_mark_eV": -3.4, "upper_mark_eV": -0.4}}, "shares_within_0.3_eV_of_the_valence_band_top_percent": {"O 2p": 87, "Ac 5f": 4, "Ac 6d": 3, "the rest": 5}, "shares_within_0.3_eV_of_the_conduction_band_bottom_percent": {"Ac 6d": 64, "O 2p": 6, "Al 3p": 5, "Ac 5f": 4, "the rest": 20}, "shares_of_the_highest_filled_state_percent": {"O 2p": 87, "Ac 5f": 4, "Ac 6d": 2, "the rest": 7}, "shares_of_the_lowest_empty_state_percent": {"Ac 6d": 15, "O 2p": 5, "the rest": 80}}, "ground_state": {"method": "r²SCAN", "program": "our DFT code", "energy_above_hull_meV_per_atom": 43, "magnetic_order": "none"}, "notes_on_the_results": {"notes": ["The highest energy at which K 3p holds most of the states is −11.98 eV, with no empty range between that and the next filled states."]}, "run_times": {"this_property": ["Our DFT code, r²SCAN single point with density of states (18 atoms, 5×5×5 k-mesh, 10×10×10 k-mesh for the density of states): 52 s on 16 vCPUs (Intel Xeon)."]}}